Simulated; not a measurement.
{"series": "dissociative adsorption, as the cover of the other sites changes (reaction: H₂O(g) → OH* + H*; crystal: Si; face: (001)-2×1 with rebonded SB steps; at the two atoms of the upper terrace's last dimer (bare Si and bare Si))", "what_changes": "the cover of the other sites", "about": "These values are gathered from the members' own records, and the series may have further members that aren't given here. A pair of members is compared in the methods that have both. The methods disagree on it if two put it in opposite orders, each by more than any stated margin, and it's otherwise too close to tell if one is within that margin. Signs are counted likewise. A percentage is null where the mean size is within the margin. Agreement between methods doesn't show that they're right.", "quantities": [{"quantity": "the barrier from the lowest earlier minimum on the surface to the saddle, in eV", "methods_and_checks": [{"for": ["H"], "about": "Plane-wave PAW DFT on slabs in the DFT code, with no zero-point terms. A learned potential proposed the structures, r²SCAN+rVV10 converged them, and any other method is a single point on those. This sort of step missed our check against measurements. Against 3 measured activation energies of hydrides' and HCl's sticking on Si(001) and Ge(001), with zero-point terms added and the lowest of our mechanisms for each, r²SCAN+rVV10 was off by 0.33 eV on average (98% of their mean size), and too low in each. On the same structures the error was 0.26 eV (77%) in HSE06-D3(BJ), 0.21 eV (62%) in rev-vdW-DF2, 0.19 eV (57%) in RPBE. An apparent activation energy of sticking is only a rough measure of the saddle's energy from the gas. RPBE has no dispersion term, so can put a state that dispersion binds, as it does a large adsorbed molecule, far too high. The methods' agreement is therefore also counted without it. A value “on a cluster” is a hybrid's on the slab, corrected to the named method on a cluster that is cut from it, and so isn't independent of that hybrid's."}, {"for": ["none"], "about": "Plane-wave PAW DFT on slabs in the DFT code, with no zero-point terms. A learned potential proposed the structures, r²SCAN+rVV10 converged them, and any other method is a single point on those. This sort of step missed our check against measurements. Against 3 measured activation energies of hydrides' and HCl's sticking on Si(001) and Ge(001), with zero-point terms added and the lowest of our mechanisms for each, r²SCAN+rVV10 was off by 0.33 eV on average (98% of their mean size), and too low in each. On the same structures the error was 0.26 eV (77%) in HSE06-D3(BJ), 0.21 eV (62%) in rev-vdW-DF2, 0.19 eV (57%) in RPBE. An apparent activation energy of sticking is only a rough measure of the saddle's energy from the gas. RPBE has no dispersion term, so can put a state that dispersion binds, as it does a large adsorbed molecule, far too high. The methods' agreement is therefore also counted without it."}], "members": [{"member": "H", "r²SCAN+rVV10": 0.16, "CCSD(T) on a cluster": 0.29, "HSE06-D3(BJ)": 0.22, "rev-vdW-DF2": 0.18, "RPBE": 0.21, "ωB97M-V on a cluster": 0.29}, {"member": "none", "note": "Its own record lists a doubt.", "r²SCAN+rVV10": 0.49, "HSE06-D3(BJ)": 0.53, "rev-vdW-DF2": 0.45, "RPBE": 0.45}], "agreement": {"margin": 0.03, "all methods but CCSD(T) on a cluster and RPBE and ωB97M-V on a cluster": {"on_each_member's_sign": {"agree": 2, "disagree": 0}, "on_each_pair's_order": {"agree": 1, "disagree": 0}}, "all methods": {"on_each_member's_sign": {"agree": 2, "disagree": 0}, "on_each_pair's_order": {"agree": 1, "disagree": 0}}, "HSE06-D3(BJ) against r²SCAN+rVV10": {"on_each_member's_sign": {"agree": 2, "disagree": 0}, "on_each_pair's_order": {"agree": 1, "disagree": 0}, "mean_difference": 0.05, "mean_absolute_difference_as_percent_of_the_mean_size": 15.4, "mean_absolute_difference_in_changes_between_members_as_percent_of_their_mean_size": 6.1}, "rev-vdW-DF2 against r²SCAN+rVV10": {"on_each_member's_sign": {"agree": 2, "disagree": 0}, "on_each_pair's_order": {"agree": 1, "disagree": 0}, "mean_difference": -0.01, "mean_absolute_difference_as_percent_of_the_mean_size": 9.2, "mean_absolute_difference_in_changes_between_members_as_percent_of_their_mean_size": 18.2}, "RPBE against r²SCAN+rVV10": {"on_each_member's_sign": {"agree": 2, "disagree": 0}, "on_each_pair's_order": {"agree": 1, "disagree": 0}, "mean_difference": 0.005, "mean_absolute_difference_as_percent_of_the_mean_size": 13.8, "mean_absolute_difference_in_changes_between_members_as_percent_of_their_mean_size": 27.3}}}, {"quantity": "the largest rise on the whole way from the reactants to the products, any desorption included, in eV", "methods_and_checks": [{"for": ["H"], "about": "Plane-wave PAW DFT on slabs in the DFT code, with no zero-point terms. A learned potential proposed the structures, r²SCAN+rVV10 converged them, and any other method is a single point on those. This sort of step missed our check against measurements. Against 3 measured activation energies of hydrides' and HCl's sticking on Si(001) and Ge(001), with zero-point terms added and the lowest of our mechanisms for each, r²SCAN+rVV10 was off by 0.33 eV on average (98% of their mean size), and too low in each. On the same structures the error was 0.26 eV (77%) in HSE06-D3(BJ), 0.21 eV (62%) in rev-vdW-DF2, 0.19 eV (57%) in RPBE. An apparent activation energy of sticking is only a rough measure of the saddle's energy from the gas. RPBE has no dispersion term, so can put a state that dispersion binds, as it does a large adsorbed molecule, far too high. The methods' agreement is therefore also counted without it. A value “on a cluster” is a hybrid's on the slab, corrected to the named method on a cluster that is cut from it, and so isn't independent of that hybrid's."}, {"for": ["none"], "about": "Plane-wave PAW DFT on slabs in the DFT code, with no zero-point terms. A learned potential proposed the structures, r²SCAN+rVV10 converged them, and any other method is a single point on those. This sort of step missed our check against measurements. Against 3 measured activation energies of hydrides' and HCl's sticking on Si(001) and Ge(001), with zero-point terms added and the lowest of our mechanisms for each, r²SCAN+rVV10 was off by 0.33 eV on average (98% of their mean size), and too low in each. On the same structures the error was 0.26 eV (77%) in HSE06-D3(BJ), 0.21 eV (62%) in rev-vdW-DF2, 0.19 eV (57%) in RPBE. An apparent activation energy of sticking is only a rough measure of the saddle's energy from the gas. RPBE has no dispersion term, so can put a state that dispersion binds, as it does a large adsorbed molecule, far too high. The methods' agreement is therefore also counted without it."}], "members": [{"member": "H", "r²SCAN+rVV10": 0.16, "CCSD(T) on a cluster": 0.29, "HSE06-D3(BJ)": 0.22, "rev-vdW-DF2": 0.18, "RPBE": 0.21, "ωB97M-V on a cluster": 0.29}, {"member": "none", "note": "Its own record lists a doubt.", "r²SCAN+rVV10": 0.49, "HSE06-D3(BJ)": 0.53, "rev-vdW-DF2": 0.45, "RPBE": 0.45}], "agreement": {"margin": 0.03, "all methods but CCSD(T) on a cluster and RPBE and ωB97M-V on a cluster": {"on_each_member's_sign": {"agree": 2, "disagree": 0}, "on_each_pair's_order": {"agree": 1, "disagree": 0}}, "all methods": {"on_each_member's_sign": {"agree": 2, "disagree": 0}, "on_each_pair's_order": {"agree": 1, "disagree": 0}}, "HSE06-D3(BJ) against r²SCAN+rVV10": {"on_each_member's_sign": {"agree": 2, "disagree": 0}, "on_each_pair's_order": {"agree": 1, "disagree": 0}, "mean_difference": 0.05, "mean_absolute_difference_as_percent_of_the_mean_size": 15.4, "mean_absolute_difference_in_changes_between_members_as_percent_of_their_mean_size": 6.1}, "rev-vdW-DF2 against r²SCAN+rVV10": {"on_each_member's_sign": {"agree": 2, "disagree": 0}, "on_each_pair's_order": {"agree": 1, "disagree": 0}, "mean_difference": -0.01, "mean_absolute_difference_as_percent_of_the_mean_size": 9.2, "mean_absolute_difference_in_changes_between_members_as_percent_of_their_mean_size": 18.2}, "RPBE against r²SCAN+rVV10": {"on_each_member's_sign": {"agree": 2, "disagree": 0}, "on_each_pair's_order": {"agree": 1, "disagree": 0}, "mean_difference": 0.005, "mean_absolute_difference_as_percent_of_the_mean_size": 13.8, "mean_absolute_difference_in_changes_between_members_as_percent_of_their_mean_size": 27.3}}}, {"quantity": "the saddle's energy from the gas, in eV", "methods_and_checks": [{"for": ["H"], "about": "Plane-wave PAW DFT on slabs in the DFT code, with no zero-point terms. A learned potential proposed the structures, r²SCAN+rVV10 converged them, and any other method is a single point on those. This sort of step missed our check against measurements. Against 3 measured activation energies of hydrides' and HCl's sticking on Si(001) and Ge(001), with zero-point terms added and the lowest of our mechanisms for each, r²SCAN+rVV10 was off by 0.33 eV on average (98% of their mean size), and too low in each. On the same structures the error was 0.26 eV (77%) in HSE06-D3(BJ), 0.21 eV (62%) in rev-vdW-DF2, 0.19 eV (57%) in RPBE. An apparent activation energy of sticking is only a rough measure of the saddle's energy from the gas. RPBE has no dispersion term, so can put a state that dispersion binds, as it does a large adsorbed molecule, far too high. The methods' agreement is therefore also counted without it. A value “on a cluster” is a hybrid's on the slab, corrected to the named method on a cluster that is cut from it, and so isn't independent of that hybrid's."}, {"for": ["none"], "about": "Plane-wave PAW DFT on slabs in the DFT code, with no zero-point terms. A learned potential proposed the structures, r²SCAN+rVV10 converged them, and any other method is a single point on those. This sort of step missed our check against measurements. Against 3 measured activation energies of hydrides' and HCl's sticking on Si(001) and Ge(001), with zero-point terms added and the lowest of our mechanisms for each, r²SCAN+rVV10 was off by 0.33 eV on average (98% of their mean size), and too low in each. On the same structures the error was 0.26 eV (77%) in HSE06-D3(BJ), 0.21 eV (62%) in rev-vdW-DF2, 0.19 eV (57%) in RPBE. An apparent activation energy of sticking is only a rough measure of the saddle's energy from the gas. RPBE has no dispersion term, so can put a state that dispersion binds, as it does a large adsorbed molecule, far too high. The methods' agreement is therefore also counted without it."}], "members": [{"member": "H", "r²SCAN+rVV10": -0.49, "CCSD(T) on a cluster": -0.19, "HSE06-D3(BJ)": -0.4, "rev-vdW-DF2": -0.41, "RPBE": -0.11, "ωB97M-V on a cluster": -0.43}, {"member": "none", "note": "Its own record lists a doubt.", "r²SCAN+rVV10": -0.46, "HSE06-D3(BJ)": -0.39, "rev-vdW-DF2": -0.36, "RPBE": -0.02}], "agreement": {"margin": 0.03, "all methods but CCSD(T) on a cluster and RPBE and ωB97M-V on a cluster": {"on_each_member's_sign": {"agree": 2, "disagree": 0}, "on_each_pair's_order": {"agree": 0, "disagree": 0, "too_close_to_tell": 1}}, "all methods": {"on_each_member's_sign": {"agree": 1, "disagree": 0, "too_close_to_tell": 1}, "on_each_pair's_order": {"agree": 0, "disagree": 0, "too_close_to_tell": 1}}, "HSE06-D3(BJ) against r²SCAN+rVV10": {"on_each_member's_sign": {"agree": 2, "disagree": 0}, "on_each_pair's_order": {"agree": 0, "disagree": 0, "too_close_to_tell": 1}, "mean_difference": 0.08, "mean_absolute_difference_as_percent_of_the_mean_size": 16.8, "mean_absolute_difference_in_changes_between_members_as_percent_of_their_mean_size": null}, "rev-vdW-DF2 against r²SCAN+rVV10": {"on_each_member's_sign": {"agree": 2, "disagree": 0}, "on_each_pair's_order": {"agree": 0, "disagree": 0, "too_close_to_tell": 1}, "mean_difference": 0.09, "mean_absolute_difference_as_percent_of_the_mean_size": 18.9, "mean_absolute_difference_in_changes_between_members_as_percent_of_their_mean_size": null}, "RPBE against r²SCAN+rVV10": {"on_each_member's_sign": {"agree": 1, "disagree": 0, "too_close_to_tell": 1}, "on_each_pair's_order": {"agree": 0, "disagree": 0, "too_close_to_tell": 1}, "mean_difference": 0.41, "mean_absolute_difference_as_percent_of_the_mean_size": 86.3, "mean_absolute_difference_in_changes_between_members_as_percent_of_their_mean_size": null}}}, {"quantity": "the adsorption energy, in eV", "methods_and_checks": [{"for": ["H"], "about": "Plane-wave PAW DFT on slabs in the DFT code, with no zero-point terms. A learned potential proposed the structures, r²SCAN+rVV10 converged them, and any other method is a single point on those. This sort of step missed our check against measurements. Against 3 measured activation energies of hydrides' and HCl's sticking on Si(001) and Ge(001), with zero-point terms added and the lowest of our mechanisms for each, r²SCAN+rVV10 was off by 0.33 eV on average (98% of their mean size), and too low in each. On the same structures the error was 0.26 eV (77%) in HSE06-D3(BJ), 0.21 eV (62%) in rev-vdW-DF2, 0.19 eV (57%) in RPBE. An apparent activation energy of sticking is only a rough measure of the saddle's energy from the gas. RPBE has no dispersion term, so can put a state that dispersion binds, as it does a large adsorbed molecule, far too high. The methods' agreement is therefore also counted without it. A value “on a cluster” is a hybrid's on the slab, corrected to the named method on a cluster that is cut from it, and so isn't independent of that hybrid's."}, {"for": ["none"], "about": "Plane-wave PAW DFT on slabs in the DFT code, with no zero-point terms. A learned potential proposed the structures, r²SCAN+rVV10 converged them, and any other method is a single point on those. This sort of step missed our check against measurements. Against 3 measured activation energies of hydrides' and HCl's sticking on Si(001) and Ge(001), with zero-point terms added and the lowest of our mechanisms for each, r²SCAN+rVV10 was off by 0.33 eV on average (98% of their mean size), and too low in each. On the same structures the error was 0.26 eV (77%) in HSE06-D3(BJ), 0.21 eV (62%) in rev-vdW-DF2, 0.19 eV (57%) in RPBE. An apparent activation energy of sticking is only a rough measure of the saddle's energy from the gas. RPBE has no dispersion term, so can put a state that dispersion binds, as it does a large adsorbed molecule, far too high. The methods' agreement is therefore also counted without it."}], "members": [{"member": "H", "r²SCAN+rVV10": -0.65, "CCSD(T) on a cluster": -0.49, "HSE06-D3(BJ)": -0.62, "rev-vdW-DF2": -0.59, "RPBE": -0.32, "ωB97M-V on a cluster": -0.73}, {"member": "none", "note": "Its own record lists a doubt.", "r²SCAN+rVV10": -0.95, "HSE06-D3(BJ)": -0.93, "rev-vdW-DF2": -0.81, "RPBE": -0.48}], "agreement": {"margin": 0.03, "all methods but CCSD(T) on a cluster and RPBE and ωB97M-V on a cluster": {"on_each_member's_sign": {"agree": 2, "disagree": 0}, "on_each_pair's_order": {"agree": 1, "disagree": 0}}, "all methods": {"on_each_member's_sign": {"agree": 2, "disagree": 0}, "on_each_pair's_order": {"agree": 1, "disagree": 0}}, "HSE06-D3(BJ) against r²SCAN+rVV10": {"on_each_member's_sign": {"agree": 2, "disagree": 0}, "on_each_pair's_order": {"agree": 1, "disagree": 0}, "mean_difference": 0.025, "mean_absolute_difference_as_percent_of_the_mean_size": 3.1, "mean_absolute_difference_in_changes_between_members_as_percent_of_their_mean_size": 3.3}, "rev-vdW-DF2 against r²SCAN+rVV10": {"on_each_member's_sign": {"agree": 2, "disagree": 0}, "on_each_pair's_order": {"agree": 1, "disagree": 0}, "mean_difference": 0.1, "mean_absolute_difference_as_percent_of_the_mean_size": 12.5, "mean_absolute_difference_in_changes_between_members_as_percent_of_their_mean_size": 26.7}, "RPBE against r²SCAN+rVV10": {"on_each_member's_sign": {"agree": 2, "disagree": 0}, "on_each_pair's_order": {"agree": 1, "disagree": 0}, "mean_difference": 0.4, "mean_absolute_difference_as_percent_of_the_mean_size": 50.0, "mean_absolute_difference_in_changes_between_members_as_percent_of_their_mean_size": 46.7}}}, {"quantity": "the reaction energy, in eV", "methods_and_checks": [{"for": ["H"], "about": "Plane-wave PAW DFT on slabs in the DFT code, with no zero-point terms. A learned potential proposed the structures, r²SCAN+rVV10 converged them, and any other method is a single point on those. This sort of step missed our check against measurements. Against 3 measured activation energies of hydrides' and HCl's sticking on Si(001) and Ge(001), with zero-point terms added and the lowest of our mechanisms for each, r²SCAN+rVV10 was off by 0.33 eV on average (98% of their mean size), and too low in each. On the same structures the error was 0.26 eV (77%) in HSE06-D3(BJ), 0.21 eV (62%) in rev-vdW-DF2, 0.19 eV (57%) in RPBE. An apparent activation energy of sticking is only a rough measure of the saddle's energy from the gas. RPBE has no dispersion term, so can put a state that dispersion binds, as it does a large adsorbed molecule, far too high. The methods' agreement is therefore also counted without it. A value “on a cluster” is a hybrid's on the slab, corrected to the named method on a cluster that is cut from it, and so isn't independent of that hybrid's."}, {"for": ["none"], "about": "Plane-wave PAW DFT on slabs in the DFT code, with no zero-point terms. A learned potential proposed the structures, r²SCAN+rVV10 converged them, and any other method is a single point on those. This sort of step missed our check against measurements. Against 3 measured activation energies of hydrides' and HCl's sticking on Si(001) and Ge(001), with zero-point terms added and the lowest of our mechanisms for each, r²SCAN+rVV10 was off by 0.33 eV on average (98% of their mean size), and too low in each. On the same structures the error was 0.26 eV (77%) in HSE06-D3(BJ), 0.21 eV (62%) in rev-vdW-DF2, 0.19 eV (57%) in RPBE. An apparent activation energy of sticking is only a rough measure of the saddle's energy from the gas. RPBE has no dispersion term, so can put a state that dispersion binds, as it does a large adsorbed molecule, far too high. The methods' agreement is therefore also counted without it."}], "members": [{"member": "H", "r²SCAN+rVV10": -2.71, "CCSD(T) on a cluster": -2.56, "HSE06-D3(BJ)": -2.56, "rev-vdW-DF2": -2.47, "RPBE": -2.22, "ωB97M-V on a cluster": -2.79}, {"member": "none", "note": "Its own record lists a doubt.", "r²SCAN+rVV10": -2.6, "HSE06-D3(BJ)": -2.48, "rev-vdW-DF2": -2.34, "RPBE": -2.06}], "agreement": {"margin": 0.03, "all methods but CCSD(T) on a cluster and RPBE and ωB97M-V on a cluster": {"on_each_member's_sign": {"agree": 2, "disagree": 0}, "on_each_pair's_order": {"agree": 1, "disagree": 0}}, "all methods": {"on_each_member's_sign": {"agree": 2, "disagree": 0}, "on_each_pair's_order": {"agree": 1, "disagree": 0}}, "HSE06-D3(BJ) against r²SCAN+rVV10": {"on_each_member's_sign": {"agree": 2, "disagree": 0}, "on_each_pair's_order": {"agree": 1, "disagree": 0}, "mean_difference": 0.135, "mean_absolute_difference_as_percent_of_the_mean_size": 5.1, "mean_absolute_difference_in_changes_between_members_as_percent_of_their_mean_size": 27.3}, "rev-vdW-DF2 against r²SCAN+rVV10": {"on_each_member's_sign": {"agree": 2, "disagree": 0}, "on_each_pair's_order": {"agree": 1, "disagree": 0}, "mean_difference": 0.25, "mean_absolute_difference_as_percent_of_the_mean_size": 9.4, "mean_absolute_difference_in_changes_between_members_as_percent_of_their_mean_size": 18.2}, "RPBE against r²SCAN+rVV10": {"on_each_member's_sign": {"agree": 2, "disagree": 0}, "on_each_pair's_order": {"agree": 1, "disagree": 0}, "mean_difference": 0.515, "mean_absolute_difference_as_percent_of_the_mean_size": 19.4, "mean_absolute_difference_in_changes_between_members_as_percent_of_their_mean_size": 45.5}}}]}